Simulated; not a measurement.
{"formula": "Mg3TeO6", "space_group": "R-3", "property": "point defect", "of": {"defect": "Tm on Mg's site"}, "method": {"name": "r²SCAN supercell at one k-point, searched from several starting structures in PBEsol, corrected for its size, and set against HSE06's band edges, with the 4f electrons of Tm held in the core, as many as Tm³⁺ has", "program": "VASP 6.6.1, with our DFT code for the band edges and the permittivity, and pydefect 0.10.1 for the correction", "known_error": "This sort of defect wasn't checked systematically, but donors' levels deeper than 0.1 eV were 0.4 eV from measured ones on average, and anion vacancies' 0.6 eV; any level at which the 4f shell of Tm gains or loses an electron is missing, and so is any charge that needs one; formation energies were 0.5 eV off for Schottky and Frenkel pairs, nearly all in halides, and a like calculation of neutral oxygen vacancies was 0.8 eV off."}, "notes": ["Charges from +1 to −1 were calculated, in a supercell of 80 atoms whose images lie 10.3 Å apart. There, at one mean-value k-point, away from Γ, VASP relaxed eleven defect structures with PBEsol, and then, with r²SCAN, the best at each charge that the defect held. A relaxation stops, often at its first step in the second functional, once it is predicted to gain under 4 meV more in the first or 8 meV in the second, and that gain is counted. One that runs out of steps may have up to 50 meV left. The size correction (after Kumagai and Oba) uses a static permittivity of 7.6 to 9.2 by axis.", "The competing phases have Tm only as trivalent, so a real phase with another valence could raise the defect's least cost.", "The 4f electrons of Tm are held in the core, so any band edge, level or trapping that they would bring is left out.", "The remaining notes are on the crystal's structure and ground state.", "The gap in r²SCAN is typically 20 to 30% too narrow, by our tests."], "caution": "Some of these results are doubtful; see the notes after them.", "structure": {"cell": {"a": 8.6, "c": 10.323}, "sites": [["Mg", "18f", 0.0404, 0.2654, 0.2111], ["Te", "3a", 0, 0, 0], ["Te", "3b", 0, 0, 0.5], ["O", "18f", 0.025, 0.1857, 0.8844], ["O", "18f", 0.0291, 0.2017, 0.4006]], "relaxed_in": "r²SCAN", "starting_structure": "a calculated one from the Materials Project"}, "values": {"host_band_gap_eV": 5.1, "stable_charges": [1, 0], "further_charges_may_be_stable": true, "transition_levels": [{"charges": "+1/0", "above_valence_band_eV": null, "below_conduction_band_eV": null}], "formation_energy_with_fermi_level_at_valence_band_top_eV": {"+1": -2.13, "0": null, "-1": 7.14}, "formation_energy_with_fermi_level_in_mid_gap_eV": 0.42, "growth_for_these_energies": {"favours_the_defect": "most", "chemical_potentials_from_elements_at_0_K_eV": {"Tm": -7.42, "Mg": -4.1}, "in_equilibrium_with": ["elemental Te", "solid Tm₆TeO₁₂ (structure by analogy)"]}, "unpaired_electrons_outside_4f_shells": {"+1": 0, "0": 1}}, "ground_state": {"method": "r²SCAN", "program": "our DFT code", "energy_above_hull_meV_per_atom": 0, "magnetic_order": "none"}, "notes_on_the_results": {"notes": ["Aligned by the mean electrostatic potential, HSE06's valence-band top lies 0.86 eV below r²SCAN's, and its conduction-band bottom 0.29 eV above r²SCAN's, whose gap is 3.95 eV with the supercell's settings. These values leave out spin–orbit coupling, which hardly changes the ground state's gap. Unless it is said below, a deep level stays put while those edges move, so its depth changes by that edge's shift.", "It isn't known whether the defect can turn negative.", "At a charge of +1, it has 6 O at 2.11 to 2.27 Å, where Mg had 6 O at 2.02 to 2.27 Å. At a charge of 0 the defect has the localised electron. 28% of its orbital is on one Te, with 64% in all on six O nearby. The Te's 6 bonds to O, of 1.90 to 1.95 Å, lengthen by between 0.05 and 0.21 Å.", "The following capture's numbers are only for information, and aren't settled, since the energy of one of its two charges isn't. At a charge of 0 the defect can capture a hole from the valence-band top, which frees 3.99 eV. The atoms then move, by 1.8 amu^½ Å in mass-weighted distance, and give 1.60 eV to phonons, so the emission peaks at 2.39 eV. Of that relaxation, 0.38 eV is the correction for the cell's size, mostly for the ions' polarisation beyond it. The motion and its forces are only those within the cell. By the forces that set off that motion, the phonons' mean energy is 69 meV, and so the Huang–Rhys factor is 23. That makes the band 0.78 eV wide at half its height in the cold, and 0.84 eV at 300 K. The two states' parabolas cross 0.89 eV up, which is the classical barrier to capture without light. Any error in HSE06's gap passes into these energies.", "At a charge of 0 the electron is loosely trapped. In our tests such ones came out up to 1.1 eV deeper than in HSE06, so that charge's energy and levels aren't settled.", "These numbers aren't settled, and are only for information. With the Fermi level at the valence-band top, the formation energy came out at 1.86 eV at a charge of 0. A localised carrier's energy is from an orbital of the distorted cell without it, and moves with its band edge from r²SCAN to HSE06. Counted from the valence-band top, the runs put the level (+1/0) at 3.99 eV.", "O₂ is taken as no richer than at 1000 K and 1 bar, and all else is at 0 K. With the Fermi level less than 2.13 eV above the valence-band top its energy is below zero, so it would form until it had pushed the Fermi level back.", "Only the nearest neighbours are listed, so longer bonds may be left out. HSE06 often makes so wide a gap too narrow, by a few tenths of an eV or, in the widest, by over 2 eV, so levels may lie further from one edge or both than is given, and one just inside the true gap may be missed. The edges' error also passes into the formation energies of charged states, and of those with a shallow or localised carrier.", "The remaining notes are on the crystal's structure and ground state.", "Learned potentials relaxed some other structures of this formula and put them higher, and DFT didn't calculate them, so one may still be lower."]}, "run_times": {"this_property": ["Our DFT code, r²SCAN single point (20 atoms, 54 k-points): 5 s on 4 vCPUs (AMD EPYC 9R45).", "Our DFT code, HSE06 single point with band energies (20 atoms, 3×3×3 k-mesh, bands at 2 k-points): 34 s on 16 vCPUs (AMD EPYC).", "Our DFT code, r²SCAN single point with band energies (20 atoms, 108 k-points, bands at 4 k-points): 10 s on 4 vCPUs (AMD EPYC).", "Our DFT code, r²SCAN DFPT Γ-point phonons, permittivity and Born charges with their ground state (20 atoms, 54 k-points, further k-points of its own for the field's response): 30 s on 16 vCPUs (AMD EPYC).", "pydefect, finite-size charge corrections, 17 runs: 2 to 3 s each on 4 vCPUs (AMD EPYC), summing to 41 s.", "Its runs, timed or not, include those on the perfect crystal, and any on an element, but not those behind its hull of competing phases."]}}